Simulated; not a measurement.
{"series": "The ions of Ru(cod)(CO)ₙ, in the gas", "what_changes": "the number of CO ligands, n", "about": "These values are gathered from the members' own records, and the series may have further members that aren't given here. A pair of members is compared in the methods that have both. The methods disagree on it if two put it in opposite orders, each by more than any stated margin, and it's otherwise too close to tell if one is within that margin. Signs are counted likewise. A percentage is null where the mean size is within the margin. Agreement between methods doesn't show that they're right.", "quantities": [{"quantity": "the vertical ionisation energy, in eV", "methods_and_checks": ["Single points in PySCF, in a triple-zeta basis with diffuse functions (quadruple zeta for CCSD(T)), on ωB97X-D3(BJ) structures, with a shared spin–orbit shift and, unless the value is vertical, zero-point energy. A member may never have been made. The check that follows covers only the members that are marked as within it. On 24 measured vertical ionisation energies of transition metals' compounds (d⁰ and d¹⁰ halides and oxides, metallocenes and two carbonyls), ωB97M-V is off by a mean of 0.22 eV (2.3%), which passes the limit of 5% that was set beforehand, as do its trends."], "members": [{"member": "Ru(cod)", "ωB97M-V": 6.24, "PBE0-D3(BJ)": 6.15, "r²SCAN-D4": 6.16, "B2GP-PLYP-D3(BJ)": 6.41}, {"member": "Ru(cod)(CO)", "ωB97M-V": 6.68, "PBE0-D3(BJ)": 6.71, "r²SCAN-D4": 6.79, "B2GP-PLYP-D3(BJ)": 7.07}, {"member": "Ru(cod)(CO)2", "ωB97M-V": 7.29, "PBE0-D3(BJ)": 7.4, "r²SCAN-D4": 7.52, "B2GP-PLYP-D3(BJ)": 7.79}, {"member": "Ru(cod)(CO)3", "ωB97M-V": 7.52, "PBE0-D3(BJ)": 7.55, "r²SCAN-D4": 7.58, "B2GP-PLYP-D3(BJ)": 7.85}], "agreement": {"margin": 0.05, "all methods": {"on_each_member's_sign": {"agree": 4, "disagree": 0}, "on_each_pair's_order": {"agree": 6, "disagree": 0}}, "PBE0-D3(BJ) against ωB97M-V": {"on_each_member's_sign": {"agree": 4, "disagree": 0}, "on_each_pair's_order": {"agree": 6, "disagree": 0}, "mean_difference": 0.02, "mean_absolute_difference_as_percent_of_the_mean_size": 0.9, "mean_absolute_difference_in_changes_between_members_as_percent_of_their_mean_size": 13.5}, "r²SCAN-D4 against ωB97M-V": {"on_each_member's_sign": {"agree": 4, "disagree": 0}, "on_each_pair's_order": {"agree": 6, "disagree": 0}, "mean_difference": 0.08, "mean_absolute_difference_as_percent_of_the_mean_size": 1.7, "mean_absolute_difference_in_changes_between_members_as_percent_of_their_mean_size": 22.0}, "B2GP-PLYP-D3(BJ) against ωB97M-V": {"on_each_member's_sign": {"agree": 4, "disagree": 0}, "on_each_pair's_order": {"agree": 6, "disagree": 0}, "mean_difference": 0.348, "mean_absolute_difference_as_percent_of_the_mean_size": 5.0, "mean_absolute_difference_in_changes_between_members_as_percent_of_their_mean_size": 23.6}}}, {"quantity": "the adiabatic ionisation energy, in eV", "methods_and_checks": ["Single points in PySCF, in a triple-zeta basis with diffuse functions (quadruple zeta for CCSD(T)), on ωB97X-D3(BJ) structures, with a shared spin–orbit shift and, unless the value is vertical, zero-point energy. A member may never have been made. Each ion has the lowest form that any start reached. Other isomers weren't searched for, and may lie lower. The check that follows covers only the members that are marked as within it. On 23 measured adiabatic ionisation energies of transition metals' compounds (small oxides, carbonyls, Cp compounds and three monofluorides), ωB97M-V is off by a mean of 0.22 eV (2.9%), which passes the limit of 5% that was set beforehand, as do its trends."], "members": [{"member": "Ru(cod)", "ωB97M-V": 6.08, "PBE0-D3(BJ)": 6.06, "r²SCAN-D4": 6.09, "B2GP-PLYP-D3(BJ)": 6.34}, {"member": "Ru(cod)(CO)", "ωB97M-V": 6.09, "PBE0-D3(BJ)": 6.21, "r²SCAN-D4": 6.33, "B2GP-PLYP-D3(BJ)": 6.6}, {"member": "Ru(cod)(CO)2", "ωB97M-V": 6.21, "PBE0-D3(BJ)": 6.33, "r²SCAN-D4": 6.55, "B2GP-PLYP-D3(BJ)": 6.77}, {"member": "Ru(cod)(CO)3", "ωB97M-V": 6.6, "PBE0-D3(BJ)": 6.71, "r²SCAN-D4": 6.78, "B2GP-PLYP-D3(BJ)": 7.01}], "agreement": {"margin": 0.05, "all methods": {"on_each_member's_sign": {"agree": 4, "disagree": 0}, "on_each_pair's_order": {"agree": 5, "disagree": 0, "too_close_to_tell": 1}}, "PBE0-D3(BJ) against ωB97M-V": {"on_each_member's_sign": {"agree": 4, "disagree": 0}, "on_each_pair's_order": {"agree": 5, "disagree": 0, "too_close_to_tell": 1}, "mean_difference": 0.0825, "mean_absolute_difference_as_percent_of_the_mean_size": 1.5, "mean_absolute_difference_in_changes_between_members_as_percent_of_their_mean_size": 25.6}, "r²SCAN-D4 against ωB97M-V": {"on_each_member's_sign": {"agree": 4, "disagree": 0}, "on_each_pair's_order": {"agree": 5, "disagree": 0, "too_close_to_tell": 1}, "mean_difference": 0.193, "mean_absolute_difference_as_percent_of_the_mean_size": 3.1, "mean_absolute_difference_in_changes_between_members_as_percent_of_their_mean_size": 62.5}, "B2GP-PLYP-D3(BJ) against ωB97M-V": {"on_each_member's_sign": {"agree": 4, "disagree": 0}, "on_each_pair's_order": {"agree": 5, "disagree": 0, "too_close_to_tell": 1}, "mean_difference": 0.435, "mean_absolute_difference_as_percent_of_the_mean_size": 7.0, "mean_absolute_difference_in_changes_between_members_as_percent_of_their_mean_size": 59.5}}}, {"quantity": "the adiabatic electron affinity, in eV", "methods_and_checks": ["Single points in PySCF, in a triple-zeta basis with diffuse functions (quadruple zeta for CCSD(T)), on ωB97X-D3(BJ) structures, with a shared spin–orbit shift and, unless the value is vertical, zero-point energy. A member may never have been made. Each ion has the lowest form that any start reached. Other isomers weren't searched for, and may lie lower. The check that follows covers only the members that are marked as within it. On 36 measured adiabatic electron affinities of transition metals' compounds (mostly oxides and carbonyls, with only two halides), ωB97M-V is off by a mean of 0.20 eV (9.8%), which passes the limit of 12% that was set beforehand, as do its trends."], "members": [{"member": "Ru(cod)", "note": "Ru(cod)⁻ holds its electron so weakly that more diffuse functions might bind it markedly more.", "ωB97M-V": 0.03, "PBE0-D3(BJ)": 0.14, "r²SCAN-D4": 0.18, "B2GP-PLYP-D3(BJ)": 0.11}, {"member": "Ru(cod)(CO)", "ωB97M-V": 0.82, "PBE0-D3(BJ)": 0.87, "r²SCAN-D4": 0.96, "B2GP-PLYP-D3(BJ)": 0.9}, {"member": "Ru(cod)(CO)2", "ωB97M-V": 1.06, "PBE0-D3(BJ)": 1.16, "r²SCAN-D4": 1.23, "B2GP-PLYP-D3(BJ)": 1.12}, {"member": "Ru(cod)(CO)3", "note": "Ru(cod)(CO)3⁻ has 1 stretched or broken Ru–C bond (3.33 Å). So this value isn't comparable with an intact ion's.", "ωB97M-V": 0.3, "PBE0-D3(BJ)": 0.52, "B2GP-PLYP-D3(BJ)": 0.5}]}, {"quantity": "the peak of the total cross section for ionisation by electrons, in Å²", "methods_and_checks": ["The binary-encounter-Bethe (BEB) model, on PySCF's Hartree–Fock orbitals with its threshold moved to DFT's ionisation energy, or on G₀W₀'s levels from ωB97X-D3(BJ). Both have core potentials beyond Ne. On 1 measured peak cross section of a transition metal's compound, BEB on Hartree–Fock's levels is off by 0.30 Å² (2.0%), but that is too few to judge."], "members": [{"member": "Ru(cod)", "BEB on Hartree–Fock's levels": 27.4, "BEB on G₀W₀'s levels": 31.9}, {"member": "Ru(cod)(CO)", "BEB on Hartree–Fock's levels": 28.5, "BEB on G₀W₀'s levels": 33.3}, {"member": "Ru(cod)(CO)2", "BEB on Hartree–Fock's levels": 29.8, "BEB on G₀W₀'s levels": 35.0}, {"member": "Ru(cod)(CO)3", "BEB on Hartree–Fock's levels": 31.0, "BEB on G₀W₀'s levels": 36.9}], "agreement": {"BEB on G₀W₀'s levels against BEB on Hartree–Fock's levels": {"on_each_member's_sign": {"agree": 4, "disagree": 0}, "on_each_pair's_order": {"agree": 6, "disagree": 0}, "mean_difference": 5.1, "mean_absolute_difference_as_percent_of_the_mean_size": 17.5, "mean_absolute_difference_in_changes_between_members_as_percent_of_their_mean_size": 38.0}}}, {"quantity": "the mean static electronic polarisability, in Å³", "methods_and_checks": ["ωB97M-V without its VV10 term, in PySCF, with all electrons in x2c-TZVPPall and diffuse functions. The polarisability is the electronic part alone, from the dipole in small static fields. The check that follows covers only the members that are marked as within it. On 16 measured polarisabilities (of hydrides, halides, three metallocenes and OsO4), ωB97M-V is off by a mean of 0.31 Å³ (3.6%), which passes the limit of 6% that was set beforehand, as do its trends."], "members": [{"member": "Ru(cod)", "ωB97M-V": 18.4}, {"member": "Ru(cod)(CO)", "ωB97M-V": 21.3}, {"member": "Ru(cod)(CO)2", "ωB97M-V": 23.7}, {"member": "Ru(cod)(CO)3", "ωB97M-V": 24.9}]}]}